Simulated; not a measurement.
{"formula": "Ag2MgScF7", "space_group": "Imm2", "property": "infrared spectrum", "method": {"name": "r²SCAN, from the harmonic vibrations at Γ and the Born charges", "program": "dft", "known_error": "In our tests of r²SCAN on 200 measured infrared and Raman lines of 41 crystals, half of the frequencies were within 1.6% and nine in ten within 7%, soft ones worst, but no intensity was compared with a measurement."}, "notes": ["By symmetry, the optical modes are 12A2, seen in Raman spectra alone; and 19A1 + 15B1 + 17B2, seen in both Raman and infrared spectra.", "Only a few kinds of bond are examined in naming a mode's motion, so it may also stretch others.", "The lines are at their harmonic, transverse frequencies. Stability away from Γ wasn't calculated. Intensities are areas, averaged over directions and for a mole of the formula as it's written. A relative one has the largest as 100, and is null where symmetry forbids the line. Brackets give the direction of the field that is absorbed. Only the main shares of the kinetic energy are given.", "The remaining notes are on the crystal's structure and ground state.", "r²SCAN puts Cu's and Ag's filled d levels too high, so such a compound's gap is typically 1 to 2 eV too narrow, and can close."], "caution": "Some of these results are doubtful; see the notes after them.", "values": {"infrared_active_lines": 51, "strongest_line_cm-1": 416, "its_intensity_km_per_mol": 684, "total_intensity_km_per_mol": 3215, "highest_polar_longitudinal_frequency_cm-1": 605, "lines": [{"frequency_cm-1": 19, "symmetry": "B2 (∥ b)", "relative_intensity": 3, "raman_active": true, "kinetic_energy": "Ag 83%"}, {"frequency_cm-1": 24, "symmetry": "B1 (∥ a)", "relative_intensity": 0, "raman_active": true, "kinetic_energy": "Ag 96%"}, {"frequency_cm-1": 24, "symmetry": "A1 (∥ c)", "relative_intensity": 0, "raman_active": true, "kinetic_energy": "Ag 96%"}, {"frequency_cm-1": 28, "symmetry": "A2", "relative_intensity": null, "raman_active": true, "kinetic_energy": "F 95%"}, {"frequency_cm-1": 46, "symmetry": "A1 (∥ c)", "relative_intensity": 4, "raman_active": true, "kinetic_energy": "Ag 79%, F 15%"}, {"frequency_cm-1": 54, "symmetry": "A2", "relative_intensity": null, "raman_active": true, "kinetic_energy": "Ag 73%, F 19%"}, {"frequency_cm-1": 59, "symmetry": "B2 (∥ b)", "relative_intensity": 0, "raman_active": true, "kinetic_energy": "Ag 63%, F 19%, Sc 17%"}, {"frequency_cm-1": 62, "symmetry": "B1 (∥ a)", "relative_intensity": 0, "raman_active": true, "kinetic_energy": "Ag 86%"}, {"frequency_cm-1": 63, "symmetry": "A2", "relative_intensity": null, "raman_active": true, "kinetic_energy": "Ag 94%"}, {"frequency_cm-1": 64, "symmetry": "A1 (∥ c)", "relative_intensity": 0, "raman_active": true, "kinetic_energy": "Ag 78%, F 16%"}, {"frequency_cm-1": 71, "symmetry": "B2 (∥ b)", "relative_intensity": 3, "raman_active": true, "kinetic_energy": "Ag 46%, F 40%"}, {"frequency_cm-1": 87, "symmetry": "B2 (∥ b)", "relative_intensity": 0, "raman_active": true, "kinetic_energy": "F 95%"}, {"frequency_cm-1": 98, "symmetry": "A1 (∥ c)", "relative_intensity": 6, "raman_active": true, "kinetic_energy": "Ag 43%, F 40%"}, {"frequency_cm-1": 108, "symmetry": "B1 (∥ a)", "relative_intensity": 6, "raman_active": true, "kinetic_energy": "F 51%, Ag 34%"}, {"frequency_cm-1": 114, "symmetry": "B1 (∥ a)", "relative_intensity": 2, "raman_active": true, "kinetic_energy": "F 64%, Ag 20%"}, {"frequency_cm-1": 127, "symmetry": "B2 (∥ b)", "relative_intensity": 0, "raman_active": true, "kinetic_energy": "F 98%"}, {"frequency_cm-1": 130, "symmetry": "B2 (∥ b)", "relative_intensity": 2, "raman_active": true, "kinetic_energy": "F 78%, Ag 18%"}, {"frequency_cm-1": 141, "symmetry": "A1 (∥ c)", "relative_intensity": 3, "raman_active": true, "kinetic_energy": "F 73%, Ag 20%"}, {"frequency_cm-1": 145, "symmetry": "A2", "relative_intensity": null, "raman_active": true, "kinetic_energy": "F 54%, Sc 24%, Ag 17%"}, {"frequency_cm-1": 153, "symmetry": "A2", "relative_intensity": null, "raman_active": true, "kinetic_energy": "F 96%"}, {"frequency_cm-1": 156, "symmetry": "B1 (∥ a)", "relative_intensity": 0, "raman_active": true, "kinetic_energy": "F 99%"}, {"frequency_cm-1": 157, "symmetry": "A1 (∥ c)", "relative_intensity": 0, "raman_active": true, "kinetic_energy": "F 85%"}, {"frequency_cm-1": 159, "symmetry": "A2", "relative_intensity": null, "raman_active": true, "kinetic_energy": "F 92%"}, {"frequency_cm-1": 161, "symmetry": "A1 (∥ c)", "relative_intensity": 8, "raman_active": true, "kinetic_energy": "F 55%, Sc 30%"}, {"frequency_cm-1": 174, "symmetry": "A1 (∥ c)", "relative_intensity": 0, "raman_active": true, "kinetic_energy": "F 100%"}, {"frequency_cm-1": 177, "symmetry": "B2 (∥ b)", "relative_intensity": 17, "raman_active": true, "kinetic_energy": "F 54%, Sc 35%"}, {"frequency_cm-1": 181, "symmetry": "B2 (∥ b)", "relative_intensity": 7, "raman_active": true, "kinetic_energy": "F 82%"}, {"frequency_cm-1": 185, "symmetry": "A2", "relative_intensity": null, "raman_active": true, "kinetic_energy": "F 91%"}, {"frequency_cm-1": 189, "symmetry": "B1 (∥ a)", "relative_intensity": 5, "raman_active": true, "kinetic_energy": "F 86%"}, {"frequency_cm-1": 195, "symmetry": "B2 (∥ b)", "relative_intensity": 0, "raman_active": true, "kinetic_energy": "F 99%"}, {"frequency_cm-1": 195, "symmetry": "B1 (∥ a)", "relative_intensity": 3, "raman_active": true, "kinetic_energy": "F 92%"}, {"frequency_cm-1": 202, "symmetry": "A2", "relative_intensity": null, "raman_active": true, "kinetic_energy": "F 97%"}, {"frequency_cm-1": 209, "symmetry": "A1 (∥ c)", "relative_intensity": 10, "raman_active": true, "kinetic_energy": "F 68%, Sc 22%"}, {"frequency_cm-1": 217, "symmetry": "B1 (∥ a)", "relative_intensity": 21, "raman_active": true, "kinetic_energy": "F 45%, Sc 27%, Mg 27%"}, {"frequency_cm-1": 219, "symmetry": "A2", "relative_intensity": null, "raman_active": true, "kinetic_energy": "F 67%, Mg 21%"}, {"frequency_cm-1": 234, "symmetry": "B2 (∥ b)", "relative_intensity": 5, "raman_active": true, "kinetic_energy": "F 94%"}, {"frequency_cm-1": 234, "symmetry": "B1 (∥ a)", "relative_intensity": 16, "raman_active": true, "kinetic_energy": "F 66%, Mg 32%"}, {"frequency_cm-1": 250, "symmetry": "A1 (∥ c)", "relative_intensity": 2, "raman_active": true, "kinetic_energy": "F 75%"}, {"frequency_cm-1": 259, "symmetry": "B2 (∥ b)", "relative_intensity": 27, "raman_active": true, "kinetic_energy": "F 63%, Sc 25%"}, {"frequency_cm-1": 269, "symmetry": "A1 (∥ c)", "relative_intensity": 0, "raman_active": true, "kinetic_energy": "F 95%"}, {"frequency_cm-1": 278, "symmetry": "B1 (∥ a)", "relative_intensity": 0, "raman_active": true, "kinetic_energy": "F 100%"}, {"frequency_cm-1": 280, "symmetry": "A1 (∥ c)", "relative_intensity": 0, "raman_active": true, "kinetic_energy": "F 96%"}, {"frequency_cm-1": 298, "symmetry": "B2 (∥ b)", "relative_intensity": 0, "raman_active": true, "kinetic_energy": "F 100%"}, {"frequency_cm-1": 301, "symmetry": "A1 (∥ c)", "relative_intensity": 0, "raman_active": true, "kinetic_energy": "F 100%"}, {"frequency_cm-1": 380, "symmetry": "B2 (∥ b)", "relative_intensity": 0, "raman_active": true, "kinetic_energy": "F 100%", "motion": "stretches Sc–F"}, {"frequency_cm-1": 397, "symmetry": "A1 (∥ c)", "relative_intensity": 0, "raman_active": true, "kinetic_energy": "F 100%", "motion": "stretches Sc–F"}, {"frequency_cm-1": 403, "symmetry": "B1 (∥ a)", "relative_intensity": 0, "raman_active": true, "kinetic_energy": "F 100%", "motion": "stretches Mg–F"}, {"frequency_cm-1": 406, "symmetry": "B2 (∥ b)", "relative_intensity": 5, "raman_active": true, "kinetic_energy": "Mg 61%, Sc 20%, F 19%", "motion": "stretches Mg–F"}, {"frequency_cm-1": 413, "symmetry": "B2 (∥ b)", "relative_intensity": 25, "raman_active": true, "kinetic_energy": "F 46%, Sc 40%", "motion": "stretches Sc–F"}, {"frequency_cm-1": 416, "symmetry": "A1 (∥ c)", "relative_intensity": 100, "raman_active": true, "kinetic_energy": "F 48%, Sc 39%", "motion": "stretches Sc–F"}, {"frequency_cm-1": 418, "symmetry": "A1 (∥ c)", "relative_intensity": 3, "raman_active": true, "kinetic_energy": "Mg 61%, F 23%, Sc 16%", "motion": "stretches Mg–F"}, {"frequency_cm-1": 420, "symmetry": "B1 (∥ a)", "relative_intensity": 8, "raman_active": true, "kinetic_energy": "Mg 62%, Sc 21%, F 17%", "motion": "stretches Mg–F"}, {"frequency_cm-1": 424, "symmetry": "A2", "relative_intensity": null, "raman_active": true, "kinetic_energy": "Mg 60%, Sc 22%, F 18%", "motion": "stretches Mg–F"}, {"frequency_cm-1": 429, "symmetry": "A2", "relative_intensity": null, "raman_active": true, "kinetic_energy": "F 99%", "motion": "stretches Sc–F and Mg–F"}, {"frequency_cm-1": 444, "symmetry": "A1 (∥ c)", "relative_intensity": 8, "raman_active": true, "kinetic_energy": "Mg 89%", "motion": "stretches Mg–F"}, {"frequency_cm-1": 493, "symmetry": "B2 (∥ b)", "relative_intensity": 59, "raman_active": true, "kinetic_energy": "F 71%, Sc 29%", "motion": "stretches Sc–F"}, {"frequency_cm-1": 501, "symmetry": "B1 (∥ a)", "relative_intensity": 89, "raman_active": true, "kinetic_energy": "F 68%, Sc 18%", "motion": "stretches Mg–F and Sc–F"}, {"frequency_cm-1": 502, "symmetry": "A1 (∥ c)", "relative_intensity": 6, "raman_active": true, "kinetic_energy": "F 69%, Sc 29%", "motion": "stretches Sc–F"}, {"frequency_cm-1": 508, "symmetry": "A2", "relative_intensity": null, "raman_active": true, "kinetic_energy": "F 68%, Sc 31%", "motion": "stretches Sc–F"}, {"frequency_cm-1": 524, "symmetry": "B1 (∥ a)", "relative_intensity": 11, "raman_active": true, "kinetic_energy": "F 96%", "motion": "stretches Mg–F and Sc–F"}, {"frequency_cm-1": 530, "symmetry": "B2 (∥ b)", "relative_intensity": 2, "raman_active": true, "kinetic_energy": "F 99%", "motion": "stretches Sc–F"}, {"frequency_cm-1": 539, "symmetry": "B1 (∥ a)", "relative_intensity": 0, "raman_active": true, "kinetic_energy": "F 69%, Mg 24%", "motion": "stretches Mg–F"}, {"frequency_cm-1": 550, "symmetry": "A1 (∥ c)", "relative_intensity": 0, "raman_active": true, "kinetic_energy": "F 99%", "motion": "stretches Sc–F and Mg–F"}]}, "structure": {"cell": {"a": 7.408, "b": 10.487, "c": 7.779}, "sites": [["Ag", "4c", 0.2431, 0, 0], ["Ag", "4d", 0, 0.2632, 0.2132], ["Mg", "4c", 0.2483, 0, 0.4644], ["Sc", "4d", 0, 0.2482, 0.7166], ["F", "2a", 0, 0, 0.3841], ["F", "2b", 0, 0.5, 0.0402], ["F", "4d", 0, 0.1535, 0.9452], ["F", "4d", 0, 0.349, 0.4921], ["F", "8e", 0.1983, 0.1325, 0.6393], ["F", "8e", 0.1995, 0.3674, 0.7884]], "relaxed_in": "r²SCAN", "starting_structure": "a calculated one from the Materials Cloud three-dimensional crystals database, as copied in the data set Massive Atomic Diversity"}, "ground_state": {"method": "r²SCAN", "program": "dft", "energy_above_hull_meV_per_atom": 8, "magnetic_order": "none"}, "notes_on_the_results": {"notes": ["The second strongest line, at 501 cm⁻¹, is 89% as strong as the strongest, so a small error could make them change places.", "The Born charges, as means over directions and each element's atoms, are 1.36 for Ag, 2.16 for Mg, 3.59 for Sc and −1.21 for F. A line's dipole needn't follow from the mean Born charges, since their principal values run from −1.78 to −0.85 for F.", "The polar mode at 19 cm⁻¹ is so soft that a small error in the forces would move it far.", "The lowest vibration at Γ, at 19 cm⁻¹, is too near zero to tell whether the crystal would distort."]}, "run_times": {"this_property": ["r²SCAN DFPT Γ-point phonons, permittivity and Born charges with their ground state (22 atoms, 48 k-points, further k-points of its own for the field's response): 93 s on 16 vCPUs (AMD EPYC)."]}}